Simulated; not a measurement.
{"formula": "Y5Sn2Sb2", "space_group": "Cmce", "property": "Mössbauer parameters", "of": {"nucleus": "121Sb"}, "method": {"name": "r²SCAN+rVV10", "program": "dft", "known_error": "In our tests its isomer shifts missed 16 measured ones by 0.5 mm/s on average, and its quadrupole couplings missed 83 measured ones of various elements, three of them Sb's, by 10% in the median."}, "notes": ["The parameters are for atoms at rest. Velocities are for the γ ray of 37.13 keV. The coupling is eQVzz, for the ground level's tabulated quadrupole moment Q of −543 mb (Stone, IAEA, INDC(NDS)-0833, 2021).", "The hyperfine field rests on the calculated magnetic order, leaves out its orbital and dipolar parts, and isn't given as a value. At Sb in Pd₂MnSb it was 15% too large (Phys. Rev. C 13, OSTI 7362589).", "The isomer shift is against InSb, from the density at the nucleus by a straight line that is fitted to the measured shifts of 16 sites. In our tests that line put InSb itself at +0.47 mm/s, and not at zero. How well it ranks similar crystals hasn't been tested.", "Spin–orbit coupling is left out, which can move the gradients at and beside Sn and Sb. In our tests it moved some heavy elements' by next to nothing, and Bi's in Bi₂Se₃ by over half.", "The gradients are those of the magnetic state, whose order, uneven filling of the orbitals or slight distortion can give a site a gradient or an asymmetry that the structure's symmetry forbids."], "caution": "The crystal's structure or ground state is in some doubt; see the notes after the results.", "values": {"sites": {"Sb": {"isomer_shift_mm_per_s": 1.54, "quadrupole_coupling_mm_per_s": 1.89, "Vzz_1e21_V_per_m2": -4.32, "asymmetry": 0.52, "Vzz_axis": "along a (towards a neighbouring Y)", "contact_hyperfine_field_T": null}}}, "structure": {"cell": {"a": 15.334, "b": 8.117, "c": 8.142}, "sites": [["Y", "4a", 0, 0, 0], ["Y", "16g", 0.1353, 0.1658, 0.3362], ["Sn", "8f", 0, 0.1366, 0.6363], ["Sb", "8d", 0.2027, 0, 0]], "relaxed_in": "r²SCAN+rVV10", "starting_structure": "a calculated one from the Alexandria database"}, "ground_state": {"method": "r²SCAN+rVV10", "program": "dft", "energy_above_hull_meV_per_atom": 11, "magnetic_order": "ferromagnetic"}, "notes_on_the_results": {"notes": ["At Sb the calculation gives a contact hyperfine field of −4.7 T, counted as positive along the crystal's net spin moment.", "By Löwdin's projections, Sb's valence shell holds 1.52 s and 3.97 p electrons, of which the p orbital along the axis of Vzz holds 1.33 electrons, and the two across it 1.32 each on average. These counts move charge from anions to cations, so they compare only between sites with like neighbours, and to about 0.03 electron. In our tests an imbalance of under 0.2 electron followed the gradient poorly. In a few test crystals an s electron was worth about −19 mm/s of shift, and a p electron +1.", "The remaining notes are on the crystal's structure and ground state.", "DFT often gives a metal weak moments that the real one lacks, so this one's may not be real."]}, "run_times": {"this_property": ["r²SCAN+rVV10 single point with electric field gradients, 2 runs (18 atoms, spin-polarised): 70 s (200 k-points) and 2.4 min (448 k-points) on 16 vCPUs (AMD EPYC).", "r²SCAN+rVV10 single point (18 atoms, 200 k-points, spin-polarised): 83 s on 16 vCPUs (AMD EPYC).", "Together these used 78 vCPU-minutes."]}}